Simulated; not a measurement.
{"material": "GaN with Mg on 8.33% of the cation sites and Hf on 8.33% of the cation sites, as a (0001) film at -2% biaxial strain", "wanted": "its permittivity, stiffness and piezoelectric constants", "series": ["GaN with 4 Mg on cation sites and 4 X on cation sites, in a cell of 48 formula units, as a film at -2% strain: the element X changes", "GaN with 4 Mg on cation sites and 4 Hf on cation sites, in a cell of 48 formula units, as a film: the strain changes", "GaN with 4 X on cation sites and 4 Hf on cation sites, in a cell of 48 formula units, as a film at -2% strain: the element X changes", "GaN with n Mg on cation sites and n Hf on cation sites, in a cell of 48 formula units, as a film at -2% strain: the number n changes"], "method": "Plane-wave PAW DFT in our DFT code, at 0 K, in a neutral periodic cell of 48 formula units, Ga40Mg4Hf4N48, with a smooth cutoff centred at 570 eV (510 in HSE06). Structures were searched with the learned potential PET-MAD, and relaxed on the forces of r²SCAN+rVV10. The cations are in one fixed quasi-random arrangement. The film is a bulk cell with no surfaces, whose plane is held at this strain from the same composition's stress-free wurtzite phase (positive is tensile). Its height is free. Values in r²SCAN, PBEsol and LDA are each relaxed again in that functional, on its own lattice. Gaps are between the last filled and the first empty level on four k-points that include Γ, after a search for lower electronic states, and HSE06's are on the r²SCAN+rVV10 structures. Optical permittivities and Born charges are by perturbation theory, on k-points that our DFT code refines. The ions' harmonic response, the stiffness and the Berry phases are by finite differences on a shifted 2×2×2 k-mesh.", "definitions": "Permittivities are relative and at fixed strain, stiffnesses are at fixed field, and piezoelectric constants are the proper ones. All are those of one domain, with no part from moving walls, hopping defects or a change of phase. Axis 3 is c, from a cation to the anion that it bonds along c, and the tensors are averaged about it. d33f = e33/C33 and e31f = e31 − e33·C13/C33 are a clamped film's, kt² = e33²/(e33² + ε₀·ε33·C33), and the sound speed is the longitudinal one at open circuit. Stiffnesses are the slopes of the stress in the strained state, and C13 is that of σ3. The effective polar frequency is that at which one vibration with all the Born charges' strength would give the ions' part of the permittivity. The shifts are means along axis 3, for a field or a strain along it, and linearity is tested only there. Coordinations are Hoppe's effective ones.", "known_errors": ["Mean errors of r²SCAN+rVV10 against measurements at room temperature, with marks that were set beforehand: undoped wurtzites' stiffness, 5% on 15 values (mark 10%); undoped wurtzites' piezoelectric constants, 17% on 6 values (mark 20%); undoped wurtzites' static permittivity, 8% on 5 values (mark 15%); d33 in wurtzite alloys other than AlScN, 57% on 4 values (mark 30%), which misses; their gain in d33, 37% on 6 changes with doping (mark 50%); wurtzites' optical permittivity, 12% on 11 values (mark 10%) and 37% on 5 changes with doping (mark 50%), which misses.", "For GaN alone, the sizes were off by these amounts: static permittivity +0 to +1% (2 values); stiffness −2 to +5% (5 values); optical permittivity +1% (1 value).", "Most alloys' measured values are films' or resonators', and laboratories differ by up to about half, so that error may not all be the method's. Strained films, GaN's piezoelectric constants and hosts other than AlN, GaN and ZnO weren't checked against measurements.", "Against denser k-meshes, in three alloys, the semilocal permittivities, stiffnesses and e33 moved by 0.2% at most, and the shears' e by under 2%.", "In 8 polar cells VASP, along our DFT code's patterns of shifts, differed on average by 12.6% in the ions' part of ε33, 1.2% in e33 and 0.3% in C33.", "In 12 nitride alloys, the standard deviation between two or three quasi-random arrangements was 0 to 8% in e33, 1 to 12% in d33f and 0 to 5% in ε33."], "phases": {"wurtzite": {"static_permittivity_33": {"r²SCAN+rVV10": 11.25, "r²SCAN": 11.33, "PBEsol": 11.96, "LDA": 11.54}, "static_permittivity_11": {"r²SCAN+rVV10": 9.44, "r²SCAN": 9.48, "PBEsol": 10.03, "LDA": 9.7}, "optical_permittivity_33": {"r²SCAN+rVV10": 5.7, "r²SCAN": 5.68, "PBEsol": 6.21, "LDA": 6.06}, "optical_permittivity_11": {"r²SCAN+rVV10": 5.4, "r²SCAN": 5.38, "PBEsol": 5.88, "LDA": 5.74}, "e33_C_per_m2": {"r²SCAN+rVV10": 0.88, "r²SCAN": 0.81, "PBEsol": 0.85, "LDA": 0.93}, "e31_C_per_m2": {"r²SCAN+rVV10": -0.65, "r²SCAN": -0.62, "PBEsol": -0.64, "LDA": -0.68}, "e15_C_per_m2": {"r²SCAN+rVV10": -0.42, "r²SCAN": -0.39, "PBEsol": -0.4, "LDA": -0.43}, "d33f_pm_per_V": {"r²SCAN+rVV10": 2.42, "r²SCAN": 2.24, "PBEsol": 2.48, "LDA": 2.54}, "e31f_C_per_m2": {"r²SCAN+rVV10": -0.93, "r²SCAN": -0.88, "PBEsol": -0.92, "LDA": -0.98}, "thickness_coupling_kt2_percent": {"r²SCAN+rVV10": 2.1, "r²SCAN": 1.8, "PBEsol": 2.0, "LDA": 2.3}, "C33_GPa": {"r²SCAN+rVV10": 365, "r²SCAN": 361, "PBEsol": 344, "LDA": 367}, "C11_GPa": {"r²SCAN+rVV10": 351, "r²SCAN": 349, "PBEsol": 331, "LDA": 351}, "C12_GPa": {"r²SCAN+rVV10": 161, "r²SCAN": 157, "PBEsol": 153, "LDA": 164}, "C13_GPa": {"r²SCAN+rVV10": 116, "r²SCAN": 112, "PBEsol": 111, "LDA": 120}, "C44_GPa": {"r²SCAN+rVV10": 79, "r²SCAN": 80, "PBEsol": 74, "LDA": 78}, "sound_speed_along_c_km_per_s": {"r²SCAN+rVV10": 7.58, "r²SCAN": 7.55, "PBEsol": 7.37, "LDA": 7.53}, "gap_eV": {"r²SCAN+rVV10": 2.3, "r²SCAN": 2.31, "PBEsol": 1.82, "LDA": 2.03, "HSE06": 3.16}, "lattice_constants_A": {"r²SCAN+rVV10": [3.164, 5.258], "r²SCAN": [3.171, 5.268], "PBEsol": [3.169, 5.269], "LDA": [3.139, 5.223]}, "what_explains_them_in_r²SCAN+rVV10": {"c_over_a": 1.662, "mean_u": 0.3742, "least_and_most_buckling_of_a_column_A": [0.53, 0.71], "volume_per_cation_site_A3": 22.79, "density_g_per_cm3": 6.485, "by_element": {"Ga": {"coordination": 4.0, "bond_A": 1.932, "bader_charge_e": 1.66, "born_charge_11_33_e": [2.63, 2.78], "shift_against_N_pm_per_MV_per_cm": 0.24, "shift_against_N_pm_per_percent_of_strain": 0.72}, "Mg": {"coordination": 4.0, "bond_A": 2.031, "bader_charge_e": 1.69, "born_charge_11_33_e": [1.86, 2.05], "shift_against_N_pm_per_MV_per_cm": 0.2, "shift_against_N_pm_per_percent_of_strain": 0.95}, "Hf": {"coordination": 4.0, "bond_A": 2.025, "bader_charge_e": 2.32, "born_charge_11_33_e": [3.55, 3.87], "shift_against_N_pm_per_MV_per_cm": 0.33, "shift_against_N_pm_per_percent_of_strain": 2.33}, "N": {"coordination": 3.9, "bond_A": 1.946, "bader_charge_e": -1.72, "born_charge_11_33_e": [-2.64, -2.81]}}, "mean_stress_in_the_plane_GPa": -8.3, "effective_polar_frequency_11_33_per_cm": [569, 516], "ions'_part_of_the_permittivity_33": {"linear": 5.55, "between fields of ±1 MV/cm": 5.55}, "with_the_ions_clamped": {"e33_C_per_m2": -0.92, "C33_GPa": 455}, "ions'_part_of_e33_C_per_m2": {"linear": 1.8, "between strains of ±0.5%": 1.8}}}}, "changes": {"from": "GaN with Mg on 8.33% of the cation sites and Hf on 8.33% of the cation sites, as a (0001) film at 0% biaxial strain", "the wurtzite phase's static permittivity along c": {"r²SCAN+rVV10": -0.63, "r²SCAN": -0.62, "PBEsol": -0.72, "LDA": -0.68, "methods_agree_on_the_sign": "yes"}, "the wurtzite phase's e33, in C/m²": {"r²SCAN+rVV10": -0.37, "r²SCAN": -0.36, "PBEsol": -0.38, "LDA": -0.37, "methods_agree_on_the_sign": "yes"}, "the wurtzite phase's d33 with its plane clamped, in pm/V": {"r²SCAN+rVV10": -1.44, "r²SCAN": -1.42, "PBEsol": -1.55, "LDA": -1.45, "methods_agree_on_the_sign": "yes"}, "the wurtzite phase's thickness coupling kt², in %": {"r²SCAN+rVV10": -2.3, "r²SCAN": -2.1, "PBEsol": -2.2, "LDA": -2.3, "methods_agree_on_the_sign": "yes"}, "the wurtzite phase's C33, in GPa": {"r²SCAN+rVV10": 42, "r²SCAN": 41, "PBEsol": 40, "LDA": 42, "methods_agree_on_the_sign": "yes"}}, "r²SCAN+rVV10_structure_of_the_wurtzite_phase": {"cell_A": [[9.492, 0.0, 0.0], [0.0, 10.96, 0.0], [0.0, 0.0, 10.516]], "fractional_positions": {"Ga": "0.9986 0.9995 0.9975; 0.1666 0.2470 0.9978; 0.0019 0.1624 0.2508; 0.1649 0.4088 0.2496; 0.0002 0.9989 0.5013; 0.1657 0.2442 0.5021; 0.0000 0.1656 0.7497; 0.1666 0.4136 0.7508; 0.0036 0.5014 0.9944; 0.1618 0.7545 0.9945; 0.0005 0.6711 0.2540; 0.1635 0.9239 0.2520; 0.9977 0.5006 0.5076; 0.1615 0.7579 0.5049; 0.0013 0.6681 0.7484; 0.1666 0.9187 0.7494; 0.3339 0.9997 0.9970; 0.5016 0.2484 0.9982; 0.3324 0.1669 0.2502; 0.5002 0.4054 0.2501; 0.5013 0.2427 0.5027; 0.3350 0.1636 0.7494; 0.3331 0.4948 0.9987; 0.4997 0.7546 0.9894; 0.5009 0.9282 0.2540; 0.5025 0.7581 0.5085; 0.4982 0.9188 0.7495; 0.8319 0.2463 0.9929; 0.6660 0.1604 0.2519; 0.6678 0.9984 0.5019; 0.8335 0.2453 0.5058; 0.6647 0.1658 0.7497; 0.8335 0.4163 0.7520; 0.6636 0.4990 0.9903; 0.8368 0.7531 0.9927; 0.8350 0.9229 0.2522; 0.6707 0.4987 0.5112; 0.8362 0.7526 0.5063; 0.6677 0.6685 0.7486; 0.8348 0.9178 0.7506", "Mg": "0.3329 0.0019 0.5002; 0.4999 0.4124 0.7525; 0.3315 0.6683 0.7576; 0.6669 0.0003 0.9974", "Hf": "0.3281 0.6706 0.2353; 0.3329 0.4983 0.4988; 0.8367 0.4127 0.2486; 0.6686 0.6729 0.2510", "N": "0.9990 0.0016 0.1845; 0.1640 0.2474 0.1845; 0.9983 0.1657 0.4361; 0.1552 0.4125 0.4344; 0.9992 0.0018 0.6857; 0.1657 0.2482 0.6872; 0.0003 0.1663 0.9355; 0.1663 0.4141 0.9377; 0.0082 0.5053 0.1838; 0.1536 0.7592 0.1829; 0.9991 0.6644 0.4382; 0.1590 0.9158 0.4327; 0.0004 0.4993 0.6906; 0.1602 0.7544 0.6859; 0.0006 0.6654 0.9348; 0.1654 0.9188 0.9370; 0.3317 0.0012 0.1862; 0.5024 0.2443 0.1863; 0.3325 0.1763 0.4317; 0.5124 0.4128 0.4353; 0.3314 0.9993 0.6926; 0.4997 0.2415 0.6832; 0.3333 0.1674 0.9378; 0.4983 0.4158 0.9465; 0.3331 0.4889 0.1930; 0.5019 0.7621 0.1807; 0.3330 0.6758 0.4320; 0.5074 0.9149 0.4350; 0.3258 0.4971 0.6850; 0.5054 0.7525 0.6883; 0.3303 0.6645 0.9598; 0.4935 0.9155 0.9330; 0.6689 0.9990 0.1920; 0.8340 0.2415 0.1827; 0.6698 0.1655 0.4372; 0.8345 0.4149 0.4426; 0.6690 0.9995 0.6869; 0.8341 0.2505 0.6888; 0.6662 0.1734 0.9323; 0.8355 0.4174 0.9413; 0.6612 0.4988 0.1835; 0.8413 0.7550 0.1829; 0.6684 0.6652 0.4443; 0.8346 0.9152 0.4377; 0.6735 0.5029 0.6908; 0.8350 0.7507 0.6886; 0.6679 0.6673 0.9389; 0.8404 0.9142 0.9329"}}, "run_times": ["one phase's search with PET-MAD, and its r²SCAN+rVV10 relaxations in our DFT code, 2 runs (96 atoms): 146 to 188 s each on 8 vCPUs (AMD EPYC).", "one phase's r²SCAN+rVV10 relaxations in our DFT code as a clamped film, with starts and steps from PET-MAD (96 atoms): 145 s on 8 vCPUs (Intel Xeon).", "r²SCAN+rVV10 relaxations and responses to fields and strains, for 1 phase, in our DFT code (96 atoms): 129 s on one H100.", "the phases relaxed again in r²SCAN, in our DFT code, with steps from PET-MAD (96 atoms): 234 s on 8 vCPUs (Intel Xeon).", "r²SCAN relaxations and responses to fields and strains, for 1 phase, in our DFT code (96 atoms): 87 s on one H100.", "the phases relaxed again in PBEsol, in our DFT code, with steps from PET-MAD (96 atoms): 102 s on 8 vCPUs (Intel Xeon).", "PBEsol relaxations and responses to fields and strains, for 1 phase, in our DFT code (96 atoms): 75 s on one H100.", "the phases relaxed again in LDA, in our DFT code, with steps from PET-MAD (96 atoms): 115 s on 8 vCPUs (Intel Xeon).", "LDA relaxations and responses to fields and strains, for 1 phase, in our DFT code (96 atoms): 68 s on one H100.", "HSE06 single points in our DFT code, with a search for lower electronic states (96 atoms): 13 s on one H100."]}